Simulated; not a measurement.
{"formula": "KNaTe", "space_group": "Pnma", "property": "point defect", "of": {"defect": "K on Na's site"}, "method": {"name": "r²SCAN+rVV10 supercell at one k-point, searched from several starting structures in PBEsol, corrected for its size, and set against HSE06's band edges", "program": "VASP 6.6.1, with our DFT code for the band edges and the permittivity, and pydefect 0.10.1 for the correction", "known_error": "This sort of defect wasn't checked systematically, but donors' levels deeper than 0.1 eV were 0.4 eV from measured ones on average, and anion vacancies' 0.6 eV, and localised holes were up to 0.8 eV too deep; formation energies were 0.5 eV off for Schottky and Frenkel pairs, nearly all in halides, and a like calculation of neutral oxygen vacancies was 0.8 eV off."}, "notes": ["Charges from +2 to −2 were calculated, in a supercell of 48 atoms whose images lie 12.5 Å apart. There, at one k-point, VASP relaxed 15 defect structures with PBEsol, and then, with r²SCAN+rVV10, the best at each charge that the defect held. A relaxation stops, often at its first step in the second functional, once it is predicted to gain under 4 meV more in the first or 8 meV in the second, and that gain is counted. One that runs out of steps may have up to 50 meV left. The size correction (after Kumagai and Oba) uses a static permittivity of 7.4 to 8.1 by axis.", "An electron that might trap itself beside it wasn't sought. Only the nearest neighbours are listed, so longer bonds may be left out. HSE06 often makes so wide a gap too narrow, by a few tenths of an eV or, in the widest, by over 2 eV, so levels may lie further from one edge or both than is given, and one just inside the true gap may be missed. The edges' error also passes into the formation energies of charged states, and of those with a shallow or localised carrier.", "The remaining notes are on the crystal's structure and ground state.", "The gap in r²SCAN+rVV10 is typically 20 to 30% too narrow, by our tests.", "With spin–orbit coupling a gap in r²SCAN+rVV10 is usually too narrow, so it needn't be nearer the real one than the gap without."], "caution": "Some of these results are doubtful; see the notes after them.", "structure": {"cell": {"a": 8.491, "b": 5.106, "c": 9.186}, "sites": [["K", "4c", 0.0113, 0.25, 0.1892], ["Na", "4c", 0.1473, 0.25, 0.5747], ["Te", "4c", 0.2767, 0.25, 0.8952]], "relaxed_in": "r²SCAN+rVV10", "starting_structure": "a measured one from the Crystallography Open Database"}, "values": {"host_band_gap_eV": 2.89, "stable_charges": [1, 0], "transition_levels": [{"charges": "+1/0", "above_valence_band_eV": 0.15, "below_conduction_band_eV": 2.75, "kind": "hole localised at the defect"}], "formation_energy_with_fermi_level_at_valence_band_top_eV": {"+1": 0.08, "0": 0.23}, "formation_energy_with_fermi_level_in_mid_gap_eV": 0.23, "growth_for_these_energies": {"favours_the_defect": "most", "chemical_potentials_from_elements_at_0_K_eV": {"K": 0.0, "Na": -0.01}, "in_equilibrium_with": ["solid K₂Te from the Materials Project"]}, "opposite_growth": {"chemical_potentials_from_elements_at_0_K_eV": {"K": -0.31, "Na": 0.0}, "in_equilibrium_with": ["solid Na₂Te from the Materials Project"], "adds_to_formation_energy_eV": 0.32}, "unpaired_electrons": {"+1": 1, "0": 0}}, "ground_state": {"method": "r²SCAN+rVV10", "program": "our DFT code", "energy_above_hull_meV_per_atom": 0, "magnetic_order": "none"}, "notes_on_the_results": {"notes": ["Aligned by the mean electrostatic potential, HSE06's valence-band top lies 0.27 eV below r²SCAN+rVV10's, and its conduction-band bottom 0.04 eV below r²SCAN+rVV10's, whose gap is 2.66 eV with the supercell's settings. These values leave out spin–orbit coupling, which narrows the ground state's gap by 0.20 eV. Unless it is said below, a deep level stays put while those edges move, so its depth changes by that edge's shift.", "At the level (+1/0) the hole is localised on a pair of Te that were 4.84 Å apart. Its energy is taken from the orbital that it empties, in the distorted cell with that orbital filled, since r²SCAN would spread it out, and moves with the valence-band top from r²SCAN to HSE06.", "At a charge of 0, it has 4 Te at 3.27 to 3.34 Å, 6 K at 3.65 to 3.97 Å and 2 Na at 3.93 Å, where Na had 4 Te at 3.11 to 3.16 Å, 6 K at 3.61 to 4.00 Å and 2 Na at 3.83 Å. At a charge of +1 the defect has the localised hole. It is shared by two Te, which close from 4.84 to 4.47 Å and hold 38% and 34% of its orbital.", "These further numbers aren't settled. The distortion that traps the hole costs 0.40 eV, so that its light would peak at 2.35 eV.", "With the Fermi level at the valence-band top, the formation energy is 1.97 eV at a charge of +2. By these runs that charge is never stable, and in a larger cell the defect may not keep it.", "The remaining notes are on the crystal's structure and ground state.", "An estimate puts this formula's other structure higher. It rests on a stored DFT result in our DFT code's r²SCAN, shifted by a fit to the scale of our DFT code's r²SCAN+rVV10. Only the shift depends on a structure that a learned potential relaxed."]}, "run_times": {"this_property": ["Our DFT code, r²SCAN single point, 2 runs (12 atoms): 6 s (24 k-points) and 15 s (90 k-points) on 4 vCPUs (Intel Xeon).", "Our DFT code, r²SCAN single point with band energies (12 atoms, 24 k-points, bands at 54 k-points): 7 s on 16 vCPUs (Intel Xeon).", "Our DFT code, r²SCAN single point with band energies, 2 runs (12 atoms, bands at 4 k-points): 9 s (24 k-points) and 12 s (54 k-points) on 4 vCPUs (Intel Xeon).", "Our DFT code, HSE06 single point (12 atoms, 45 k-points): 58 s on 16 vCPUs (Intel Xeon).", "Our DFT code, r²SCAN DFPT Γ-point phonons, permittivity and Born charges with their ground state (12 atoms, 54 k-points, 360-point k-mesh for the field's response in a reduced basis): 7.0 min on 16 vCPUs (Intel Xeon).", "pydefect, finite-size charge corrections, 17 runs: 2 to 4 s each on 4 vCPUs (AMD EPYC), summing to 38 s.", "Its runs, timed or not, include those on the perfect crystal, and any on an element, but not those behind its hull of competing phases."]}}